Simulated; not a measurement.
{"formula": "CoCr2O4", "space_group": "Fd-3m", "property": "relaxed structure and ground state", "method": {"name": "r²SCANh", "program": "dft", "in_general": "The crystal is relaxed with density functional theory in a plane-wave PAW code, using r²SCANh, a hybrid of r²SCAN with a tenth of exact exchange, with spin. DFT starts from a learned potential's guess (PET-MAD or PET-OMat) where that lies near the starting structure, and from the starting structure too where the guess goes far. A few collinear magnetic orders are tried wherever a moment survives, and the relaxation keeps the starting symmetry unless such an order lowers it. All this is at 0 K, for perfectly ordered crystals, without zero-point energy, spin–orbit coupling, a Hubbard U or long-range dispersion forces. Here r²SCAN relaxes each crystal first and searches its magnetic orders. r²SCANh then relaxes it again on a coarser k-mesh, and its energy is corrected to the usual mesh by the change that r²SCAN shows between the two. That leaves an error of about 2 meV per atom in an insulator, and up to 20 in a metal. Where both functionals give a crystal no moments and a gap of over 0.15 eV, and r²SCAN shows that the coarser mesh displaces its structure, that is corrected in the same way.", "caveats": ["The hcp Co that was compared keeps the crystal's symmetry. In our tests in HSE06, a state of its d orbitals with lower symmetry lay up to 0.11 eV per atom below that, though still above fcc Co."]}, "notes": ["The hcp Co that was compared keeps the crystal's symmetry. In our tests in HSE06, a state of its d orbitals with lower symmetry lay up to 0.11 eV per atom below that, though still above fcc Co."], "structure": {"origin_choice": 2, "cell": {"a": 8.313}, "sites": [["Co", "8a", 0.125, 0.125, 0.125], ["Cr", "16d", 0.5, 0.5, 0.5], ["O", "32e", 0.2617, 0.2617, 0.2617]], "relaxed_in": "r²SCANh", "starting_structure": "a measured one from the Crystallography Open Database", "before_relaxation": {"space_group": "Fd-3m", "origin_choice": 2, "cell": {"a": 8.335}, "sites": [["Co", "8a", 0.125, 0.125, 0.125], ["Cr", "16d", 0.5, 0.5, 0.5], ["O", "32e", 0.261, 0.261, 0.261]]}}, "values": {"volume_Å3_per_atom": 10.26, "density_g_per_cm3": 5.25, "formation_energy_eV_per_atom": -2.278, "band_gap_eV": 3.15, "least_direct_gap_eV": 3.16, "magnetic_order": "ferrimagnetic", "net_spin_moment_μB_per_formula_unit": 3.0, "largest_atomic_spin_moment_μB": 2.47}, "measured": ["Measured at an unlisted temperature: a = 8.335 Å (Polyhedron, 1986; COD 9013147). The relaxed volume is 0.8% smaller. In the measured cell, the relaxed fractional coordinates put every atom within 0.01 Å of its measured place."], "notes_on_the_results": {"notes": ["Relaxed CoCr₂O₄: space group Fd-3m, 14 atoms in the primitive cell, 10.26 Å³ per atom, 5.25 g/cm³", "Neighbours: Co has 4 O at 1.97 Å [CoO₄ tetrahedron]. Cr has 6 O at 1.99 Å [CrO₆ octahedron, angles 84 to 96°]. O has 1 Co at 1.97 Å and 3 Cr at 1.99 Å. The shortest Cr–Cr distance is 2.94 Å, Co–Cr 3.45 Å and Co–Co 3.60 Å.", "Formation energy: −2.278 eV per atom, from ferromagnetic fcc Co (space group Fm-3m; r²SCANh puts this form 136 meV per atom lower than hcp Co), antiferromagnetic bcc Cr (space group Im-3m) and O₂ molecules.", "Magnetism: ferrimagnetic, with a net moment of 3.00 μB per formula unit (μ₀M = 0.487 T). Spins are parallel out to 2.94 Å, and opposed in all of the Co–Cr pairs at 3.45 Å and in none of the Co–Co pairs at 3.60 Å. The moments within atomic spheres, whose radii are about 0.4 of each atom's shortest bond and so grow with it, are Co −2.47, Cr 2.45 μB. r²SCAN searched the magnetic orders from 11 collinear starts, and its best with opposed spins was then relaxed in r²SCANh, as were parallel spins. In r²SCANh it lies 58 meV per Co or Cr atom below them. In r²SCAN itself, the best order with opposed spins lies 83 meV per Co or Cr atom below parallel spins.", "r²SCAN had relaxed the crystal to 10.26 Å³ per atom.", "Band gap (r²SCANh): 3.15 eV, indirect, from a point near k = (0.81, 0.33, 0.05) to a point near k = (0.9, 0, 0). At their nearest, the two edges' k-points lie 0.26 Å⁻¹ apart. Both edges belong to the majority spin. The least direct gap within one spin is 3.16 eV, at a point near k = (0.9, 0, 0). On this structure r²SCAN's gap is 1.68 eV, and its least direct gap within one spin is 1.70 eV. Here k is in the reciprocal axes of the conventional cell."]}, "run_times": {"this_calculation": ["r²SCAN single point, 17 runs: from 9 s (14 atoms, 4×4×4 k-mesh, light settings) to 39 s (14 atoms, 4×4×4 k-mesh, spin-polarised, light settings) on 4 vCPUs, summing to 5.0 min.", "r²SCAN single point (28 atoms, 32 k-points, spin-polarised, light settings): 17 s on 16 vCPUs (Intel Xeon).", "r²SCAN relaxation, 3 runs (14 atoms, 4×4×4 k-mesh, spin-polarised): from 45 s (5 steps) to 68 s (4 steps) on 4 vCPUs, summing to 2.6 min.", "r²SCANh single point, 4 runs (14 atoms, 4×4×4 k-mesh, spin-polarised): 26 to 68 s each on 16 vCPUs, summing to 3.0 min.", "PBEsol+U single point, 4 runs (14 atoms, 16 k-points, spin-polarised): 4 to 10 s each on 4 vCPUs, summing to 24 s.", "PBEsol+U search for the lowest filling of the orbitals, 2 runs (14 atoms, 16 k-points, spin-polarised, light settings): 10 to 21 s each on 4 vCPUs.", "r²SCANh relaxation, 2 runs (14 atoms, 4×4×4 k-mesh, spin-polarised, 4 steps): 1.8 to 1.9 min each on 16 vCPUs (Intel Xeon).", "r²SCAN single point with band energies (14 atoms, 7×7×7 k-mesh, bands at 34 k-points, spin-polarised): 26 s on 16 vCPUs (Intel Xeon).", "r²SCAN single point with band energies, 2 runs (14 atoms, 7×7×7 k-mesh, spin-polarised): 18 s (bands at 6 k-points) and 21 s (bands at 20 k-points) on 4 vCPUs (AMD EPYC).", "r²SCANh single point with band energies (14 atoms, 4×4×4 k-mesh, bands at 2 k-points, spin-polarised): 46 s on 16 vCPUs (AMD EPYC).", "Together these used 2.8 vCPU-hours."]}}